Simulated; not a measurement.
{"formula": "BaB4O7", "space_group": "Pnma", "property": "vacancy", "of": {"defect": "B vacancy", "site": ["B", "8d", 0.1578, 0.0005, 0.7216], "charge": 0}, "method": {"name": "r²SCAN supercell, relaxed in a fixed cell", "program": "dft", "known_error": "In 25 pure metals the vacancy's energy was 0.3 eV from the measured one on average and up to 1.1 eV off, and five vacancies other than O's in compounds with a gap were 0.2 to 1.1 eV too low; no alloy or metallic compound was checked, and of magnetic compounds only two oxides, whose O vacancies were 0.3 and 0.9 eV too high."}, "notes": ["It is in a supercell of 96 atoms that repeats every 8.6 Å.", "In the compound the chemical potential of B is at most its element's, and wherever it is lower, the vacancy costs less by as much.", "Only the neutral defect was calculated, though in a crystal with a gap a charged one may cost less.", "An element's sites are numbered in the order in which the structure lists them.", "The remaining notes are on the crystal's structure and ground state.", "The measured crystal that matches it was made under high pressure, and may be only metastable at normal pressure.", "The gap in r²SCAN is typically 20 to 30% too narrow, by our tests."], "caution": "Some of these results are doubtful; see the notes after them.", "values": {"formation_energy_with_its_atom_put_in_its_element_eV": 9.42, "the_same_with_no_atom_moved_eV": 11.6, "element_as": "α-rhombohedral B (space group R-3m)", "change_of_net_moment_muB": 1.0}, "structure": {"cell": {"a": 9.014, "b": 10.997, "c": 4.306}, "sites": [["Ba", "4c", 0.1473, 0.25, 0.2297], ["B", "8d", 0.0894, 0.6264, 0.2062], ["B", "8d", 0.1578, 0.0005, 0.7216], ["O", "4c", 0.3665, 0.25, 0.7861], ["O", "8d", 0.0634, 0.1045, 0.7041], ["O", "8d", 0.1089, 0.6059, 0.8748], ["O", "8d", 0.1957, 0.538, 0.3777]], "relaxed_in": "r²SCAN", "starting_structure": "a measured one from the Crystallography Open Database"}, "ground_state": {"method": "r²SCAN", "program": "dft", "energy_above_hull_meV_per_atom": 0, "magnetic_order": "none"}, "notes_on_the_results": {"notes": ["Of the sites that DFT relaxed, the cheapest is B2.", "Relaxing moves the nearest atoms: 4 O by between 0.39 Å inwards and 0.23 Å outwards. That counts only the distance from the site, and the whole move is up to 0.94 Å. The distances that shorten by 0.4 Å or more, to under 3.6 Å, are 1 O–O from 2.46 to 1.33 Å, 1 B–O from 3.14 to 2.30 Å, 1 B–O from 2.89 to 2.35 Å, 1 O–O from 3.35 to 2.57 Å, 1 B–O from 3.70 to 3.03 Å, 1 O–O from 3.23 to 2.68 Å and 1 more, which may include new bonds.", "The crystal's gap in r²SCAN is 7.20 eV, and the vacancy leaves 1.0 electrons in it, about 0.6 eV above the valence band, and 1.0 empty states in it, about 2.2 eV above the valence band, and 2.0 empty states in it, about 6.6 eV above the valence band. Further filled levels lie up to about 0.2 eV above the valence band.", "Many real oxides, nitrides and halides trap a hole on one or two anions beside a cation's vacancy, and a functional without exact exchange tends to spread it. So such a vacancy's empty levels may lie much deeper in the gap, and nothing here shows that it is a shallow acceptor.", "A learned potential (PET-OMat) gave DFT its first guess, and found no other low minimum by pushing the atoms around this vacancy. From the undistorted crystal, DFT reached the same energy. Eight further starting structures for DFT, on one of the sites, had a new bond between two of the vacancy's anions, or one anion moved into the empty site. Those gave no clearly lower form. Also relaxed: B2 from a starting structure with bonded anions, 0.59 eV higher (its largest move is O's 0.54 Å, its shortest new contact is O–O at 1.47 Å and its highest filled level lies about 0.6 eV above the valence band); B2 from a starting structure with bonded anions, 1.06 eV higher (its largest move is O's 1.11 Å, its shortest new contact is O–O at 1.42 Å and its highest filled level lies about 0.7 eV above the valence band); B2 from a starting structure with bonded anions, 1.30 eV higher (its largest move is O's 0.78 Å, its shortest new contact is O–O at 1.39 Å and its highest filled level lies about 1.0 eV above the valence band); B2 from a starting structure with bonded anions, 1.48 eV higher; B2 from a starting structure with an anion in the empty site, 1.93 eV higher. A further site was relaxed only with that potential, which puts B1 higher, though it can misrank them."]}, "run_times": {"this_property": ["The learned potential PET-OMat, relaxations of a supercell with a vacancy (95 atoms, 2 defect positions): 2.2 min on 16 vCPUs (Intel Xeon).", "r²SCAN relaxation in a fixed cell, 21 runs (8 k-points): from 22 s (96 atoms, 6 steps) to 86 s (95 atoms, spin-polarised, 11 steps) on 16 vCPUs (AMD EPYC), summing to 18 min.", "r²SCAN single point, 23 runs: from 12 s (48 atoms, 48 k-points) to 69 s (95 atoms, 24 k-points, spin-polarised) on 16 vCPUs, summing to 13 min.", "r²SCAN single point (48 atoms, 16 k-points): 16 s on 4 vCPUs (AMD EPYC).", "Together these used 8.9 vCPU-hours.", "Its runs, timed or not, include those on the perfect crystal, but not any shared ones behind its element's energy."]}}